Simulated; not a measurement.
{"formula": "Zr2Ir4GaSi3", "space_group": "P-4m2", "property": "optical response and colour of a metal", "method": {"name": "r²SCAN", "program": "dft", "known_error": "In our tests on 21 metals, its reflectance near 633 nm missed the measured one by 4 percentage points in the median, but by 19 to 28 in copper, TiN and AuAl₂, and in an earlier test by 38 in VN."}, "notes": ["The spectrum is that of independent particles, without local fields or spin–orbit coupling. The free electrons' damping isn't calculated, but taken as 0.1 eV. The transitions between bands are smeared by 0.1 eV, and their lifetimes, which would smooth peaks and dips, are left out.", "A reflectance is a flat surface's at normal incidence, and the colour is that of its mirror reflection in daylight. They and ε are means over polarisations. The film is free-standing and has that mean ε, and the sunlight is AM1.5G. The sphere is far smaller than the wavelength, and a value for a range is a mean over photon energy. The dip is the lowest clear local minimum from 390 to 750 nm, and its place is only rough.", "The lowest plasmon is taken as the first energy at which ε₁ rises through zero with an ε₂ under 2, or under 5 if that zero is sharp. The strongest peak of energy loss can lie far higher. Over 8 eV ε₁ often grazes zero, so the plasmon can be many eV wide, and another zero could have counted. Its energy hasn't been tested against measurement."], "values": {"unscreened_plasma_energy_of_free_electrons_eV": 3.86, "least_unscreened_plasma_energy_over_polarisations_eV": 2.55, "polarisation_of_plasmon_and_onset": "across c", "lowest_plasmon_eV": 20.83, "interband_onset_eV": null, "reflectance_percent": {"450 nm": 49, "550 nm": 48, "633 nm": 45, "650 nm": 45}, "permittivity_at_633_nm": {"ε1": 8.4, "ε2": 15}, "dip_in_reflectance": {"wavelength_nm": 630, "reflectance_percent": 45}, "interband_ε2": {"0.5 eV": 47, "0.75 eV": 33, "1 eV": 19, "1.25 eV": 19, "1.5 eV": 21, "2 eV": 16, "3 eV": 21, "5 eV": 10}, "colour_CIELAB": {"L*": 74, "a*": 0, "b*": -2, "C*": 2}, "sunlight_absorbed_by_an_opaque_piece_percent": 48, "daylight_through_a_10_nm_film_percent": 25, "width_of_hyperbolic_range_eV": 0.0, "absorption_of_a_small_sphere_in_water_um2_per_um3": {"400 to 700 nm": 11, "700 to 1350 nm": 6.5}, "mean_interband_ε2_from_800_to_2500_nm": 26}, "structure": {"cell": {"a": 4.025, "c": 9.861}, "sites": [["Zr", "2g", 0, 0.5, 0.2503], ["Ir", "1a", 0, 0, 0], ["Ir", "1b", 0.5, 0.5, 0], ["Ir", "2g", 0, 0.5, 0.638], ["Ga", "1c", 0.5, 0.5, 0.5], ["Si", "1d", 0, 0, 0.5], ["Si", "2g", 0, 0.5, 0.8684]], "relaxed_in": "r²SCAN", "starting_structure": "a calculated one from the Alexandria database"}, "ground_state": {"method": "r²SCAN", "program": "dft", "energy_above_hull_meV_per_atom": 66, "magnetic_order": "none"}, "notes_on_the_results": {"notes": ["The free electrons' plasma energy is 3.86 eV (4.4 across c and 2.5 along c). The plasmon is given for light polarised across c, where the crystal conducts best. That polarisation's ε₁ first rises through zero at 1.08 eV, but with an ε₂ of 14 that is too damped to count as a plasmon. The lowest zero that is sharp, or has little loss, is the plasmon at 20.83 eV.", "Up to 8 eV, the mean ε₂ of the transitions between bands has a local peak of 22 at 2.9 eV. For light polarised across c, the ε₂ of the transitions between bands is already over 1 at 0.3 eV, the lowest energy that is looked at, so no onset is given. A clear window, in which it stays under 1 just above the plasmon, is looked for only where the plasmon lies under 5 eV.", "At 633 nm, depending on the polarisation, it reflects 44% across c and 47% along c, a contrast of 3 points.", "Between 0.5 and 5 eV, a small sphere of it in water absorbs with its most prominent peak at 1.08 eV, where its cross-section for each volume is 6.6 μm² per μm³ and ε is 0.15 + 14i for the polarisation that absorbs most. By 5 eV that cross-section has risen further, to 44. The sphere's plasmon needs ε₁ near −3.5 and a small ε₂.", "From 4.28 eV to 5.51 eV, ε₁ is negative for one polarisation and positive for another, and that is the widest of several such stretches. But to count as hyperbolic it has to be larger in size than ε₂ in both, and no such range is 0.05 eV wide. Within that stretch it comes nearest at 5.03 eV, where ε is 1.6 + 10i across c and −1.5 + 10i along c."]}, "run_times": {"this_property": ["r²SCAN single point with independent-particle optics (10 atoms, 384 k-points, 192-point k-mesh for the optics, 140 bands, k·p interpolation between the k-points): 90 s on 4 vCPUs (AMD EPYC)."]}}